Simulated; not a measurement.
{"molecule": "BH(OEt)", "what": "The cross section and rate for the ionisation of ethoxohydridoboron by electrons, with its polarisability, in the gas", "formula": "C2H6BO", "ligands": {"OEt": "ethoxo"}, "about": "Each species is calculated as one molecule in vacuum, in its lowest form found. Molecules are chosen to fill series, and some have never been made.", "series": ["The ions of MH(OEt), in the gas", "The ions of B(OEt)X, in the gas", "The ions of BHX, in the gas", "The ions of BHₙ(OEt), in the gas", "The ions of BH₂₋ₙ(OEt)ₙ, in the gas"], "method": {"structure": "The lowest form found of the neutral, a doublet, from starts that the learned potential OrbMol-v2 proposed. It was relaxed in ωB97X-D3(BJ), in PySCF.", "cross_section": "The binary-encounter-Bethe (BEB) model of Kim and Rudd (Phys. Rev. A 50, 3954), a formula with no fitted constant, on the binding and kinetic energies of Hartree–Fock orbitals from PySCF 2.15.1. Those are in def2-TZVP. The level with the largest share (100%) of the orbital that ωB97X-D3(BJ)'s ion lacks is moved to ωB97M-V's vertical ionisation energy, as is any that lies above that, and the others keep Hartree–Fock's energies, which are often too deep. The rates depend strongly on those levels, so they're rougher than the peak. It's the total over all the ions that a collision gives, but leaves out excitation followed by autoionisation. Orbitals of like energies are listed together.", "on_G₀W₀'s_levels": "The same sum, on ωB97X-D3(BJ)'s orbitals in that basis, with their binding energies from PySCF's G₀W₀ (density-fitted, by analytic continuation), and with no level moved. Each estimates a band of the photoelectron spectrum, without spin–orbit coupling, though beyond about 20 eV a real band often breaks up into satellites. Levels that DFT puts deeper than 40 eV only keep DFT's energies, and are marked so. A level's make-up is Löwdin's, in the free atoms' orbitals. Each spin has levels of its own, which only roughly stand for the ion's multiplets.", "dipole_and_polarisability": "ωB97M-V without its VV10 term, in PySCF, with all electrons in x2c-TZVPPall and diffuse functions. The polarisability is the electronic part alone, from the dipole in small static fields."}, "checks_against_measurements": ["On 13 measured peak cross sections of main-group molecules (etchants, CO2 and halides of Si, Ga, Ge and Sn), BEB on Hartree–Fock's levels is off by a mean of 1.54 Å² (20.6%), and it misses the limits that were set beforehand (20% in values, 50% in their differences, and 85% of those with the right sign). Its mean signed error is -9.8%, and its largest is 3.71 Å². Its differences between related molecules are 38% off, and 10 of the 11 that are clearly not zero have the right sign. On those 13, BEB on G₀W₀'s levels is off by 22.7%, and misses the limits too. On 7 more (alcohols, oxides of nitrogen and C2H2), which are too few to judge, the two are off by 12.5% and 20.6%, or 16.1% and 19.5% with a rough value for SiMe4.", "The rates, and the cross sections away from the peak, aren't checked.", "On 240 measured photoelectron bands up to 20 eV, of 50 small closed-shell molecules with no metal (matched in order), G₀W₀ is off by a mean of 0.24 eV (1.6%) and at most 1.0 eV, which passes the limit of 3% that was set beforehand. On 58 measured first bands of closed shells, many with heavy atoms, G₀W₀ is off by a mean of 0.15 eV (1.3%) and at most 0.5 eV, which passes the limit of 3% that was set beforehand. Radicals' aren't checked.", "On 16 measured polarisabilities (of hydrides, halides, three metallocenes and OsO4), ωB97M-V is off by a mean of 0.31 Å³ (3.6%), which passes the limit of 6% that was set beforehand, as do its trends. It had no case like this one, so this counts as unchecked."], "vertical_ionisation_energy_eV": {"ωB97M-V": 7.7, "PBE0-D3(BJ)": 7.93, "r²SCAN-D4": 7.98, "B2GP-PLYP-D3(BJ)": 7.77, "CCSD(T)": 7.75}, "Hartree–Fock_orbitals_[binding_eV,kinetic_eV,electrons]": [[8.8, 27.9, 1, "moved to the ionisation energy"], [13.0, 46.7, 2], [13.4, 41.2, 1], [13.5, 36.2, 1], [14.2, 31.5, 1], [14.6, 32.5, 1], [15.1, 28.1, 1], [15.4, 38.8, 1], [15.5, 34.3, 1], [15.8, 35.0, 1], [16.6, 39.5, 2], [18.1, 33.6, 2], [19.6, 44.0, 1], [20.0, 44.0, 1], [23.6, 40.3, 2], [28.1, 39.7, 2], [37.7, 71.0, 2], [207.5, 296.8, 2], [306.4, 435.9, 4], [560.0, 794.3, 2]], "BEB_cross_section_Å²": {"8 eV": 0.0397, "10 eV": 0.315, "12 eV": 0.561, "15 eV": 1.08, "20 eV": 2.79, "30 eV": 5.66, "50 eV": 8.18, "70 eV": 8.82, "100 eV": 8.7, "200 eV": 7.02, "500 eV": 4.17, "1000 eV": 2.54}, "its_peak": {"eV": 78, "Å²": 8.86}, "BEB_rate_coefficient_for_Maxwellian_electrons_m³_per_s": {"kT = 2 eV": {"value": 3.4e-16, "with_the_methods'_highest_and_lowest_ionisation_energies": [2.9e-16, 3.4e-16]}, "kT = 3 eV": {"value": 2e-15, "with_the_methods'_highest_and_lowest_ionisation_energies": [1.8e-15, 2e-15]}, "kT = 5 eV": {"value": 1.1e-14, "with_the_methods'_highest_and_lowest_ionisation_energies": [1.1e-14, 1.1e-14]}, "kT = 10 eV": {"value": 5.8e-14, "with_the_methods'_highest_and_lowest_ionisation_energies": [5.6e-14, 5.8e-14]}}, "on_G₀W₀'s_levels": {"G₀W₀_levels_[binding_eV,kinetic_eV,electrons,make-up]": [[8.0, 28.6, 1, "55% B 2p, 21% B 2s"], [12.2, 48.6, 2, "46% O 2p, 29% C 2p"], [12.6, 45.3, 1, "34% O 2p, 31% C 2p"], [12.8, 40.8, 1, "36% C 2p, 34% H 1s"], [13.7, 33.1, 1, "38% H 1s, 24% C 2p"], [14.0, 33.8, 1, "38% C 2p, 36% H 1s"], [14.3, 33.5, 1, "32% H 1s, 29% C 2p"], [14.5, 35.3, 2, "38% C 2p, 30% H 1s"], [14.8, 32.9, 1, "31% H 1s, 30% C 2p"], [15.5, 38.6, 2, "44% C 2p, 29% O 2p"], [16.9, 32.2, 2, "48% C 2p, 22% O 2p"], [18.3, 43.0, 2, "36% O 2p, 31% C 2p"], [21.4, 42.0, 2, "31% C 2s, 28% H 1s"], [24.9, 41.3, 2, "52% C 2s, 25% H 1s"], [32.3, 71.5, 2, "64% O 2s"], [187.1, 296.2, 2, "99% B 1s", "DFT's"], [280.4, 435.5, 4, "99% C 1s", "DFT's"], [523.8, 793.8, 2, "100% O 1s", "DFT's"]], "BEB_cross_section_Å²": {"8 eV": 0.000114, "10 eV": 0.247, "12 eV": 0.476, "15 eV": 1.19, "20 eV": 3.21, "30 eV": 6.35, "50 eV": 9.01, "70 eV": 9.64, "100 eV": 9.46, "200 eV": 7.59, "500 eV": 4.49, "1000 eV": 2.73}, "its_peak": {"eV": 76, "Å²": 9.67}, "BEB_rate_coefficient_for_Maxwellian_electrons_m³_per_s": {"kT = 2 eV": 3e-16, "kT = 3 eV": 2e-15, "kT = 5 eV": 1.2e-14, "kT = 10 eV": 6.4e-14}, "agreement": "Its first level, at 8.00 eV, is 4% above ωB97M-V's vertical ionisation energy. Its peak is 9% above that on Hartree–Fock's levels, and its rate at kT = 3 eV is 1% above theirs."}, "in_ωB97M-V": {"dipole_moment_D": 1.95, "mean_polarisability_Å³": 7.47}, "atoms_in_ωB97X-D3(BJ)_Å": "B 0.000 0.000 0.000; H -0.826 -0.686 0.542; C 0.327 2.067 -2.671; C 0.636 2.032 -1.189; O -0.310 1.183 -0.514; H 1.010 2.753 -3.178; H 0.444 1.073 -3.110; H -0.697 2.405 -2.841; H 1.647 1.660 -1.001; H 0.535 3.023 -0.741", "run_times": ["ωB97X-D3(BJ) relaxations of a neutral species, with its vibrations, and its single points in four functionals and with spin–orbit coupling, and its ions at that structure, its Hartree–Fock orbitals and its dipole in small fields, in PySCF (10 atoms): 422 s on 4 vCPUs (AMD EPYC).", "ωB97X-D3(BJ) single points of a neutral and its cation, with the neutral's Hartree–Fock orbitals and G0W0 levels, in PySCF (10 atoms): 28 s on 4 vCPUs (AMD EPYC)."]}